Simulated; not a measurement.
{"step": "H2O* + I* → HI* + OH*", "face": "NiAl(100)", "about": "Part of a network of reactions for the thermal atomic layer deposition of NiAl on itself. The slab was cut from the crystal at rev-vdW-DF2's lattice (a = 2.881 Å), and is 8.6 Å thick, with its lowest 57% of atoms held and Al outermost. In rev-vdW-DF2 its surface energy is 26% above that of the lowest face that was tried, (110), at chemical potentials midway between those of the film's equilibria with its two neighbouring solids. In rev-vdW-DF2's tests of this slab with Cl, CO and an adatom, a finer k-mesh than the energies' moved an energy of adsorption by up to 0.02 eV (1.4%), a wider cell (where the site was the same) by 0.007 eV (0.4%), and more held layers by 0.03 eV (1.9%), where the percentages are of those energies' mean size.", "method": "Plane-wave PAW DFT in our DFT code. rev-vdW-DF2 made the structures and vibrations, from starts that learned potentials proposed, and r²SCAN+rVV10, optB88-vdW and RPBE are single points on those structures. optB88-vdW is close kin to rev-vdW-DF2, so their agreement shows little, and RPBE has no dispersion, so it binds large fragments too weakly. A star marks what is adsorbed. Each fragment is alone in its cell on a clean face, where a film that grows is crowded and rough. Energies are electronic, with no zero-point energy unless they say so. The slab is Al48Ni36, with its lowest 48 atoms held, in a cell of 1.00 nm² by 27.5 Å, with a dipole correction. Its k-mesh is 2×2 shifted for structures and 3×3 shifted for energies, which are extrapolated from a Gaussian smearing of 0.2 eV. Each energy had a search for lower electronic states. rev-vdW-DF2's also tested for a magnet, and the other methods have spin only where it found one. Wavenumbers are with the slab held still, so by the reduced mass the stretch of a bond to one of its atoms is too low, by up to about half where that atom is much the lighter. Reactants and products are each at their lowest found, and apart, from runs that aren't among those timed here. Atoms count as bonded within 1.22 times the sum of their covalent radii plus 0.1 Å, and hollows of different stacking aren't told apart.", "search": "The learned potential PET-MAD began 18 scans and 40 guesses with the bonds half made, and refined the lowest, which it also tried at 24 other places. Another learned potential climbed from 32 copies of the lowest tops. DFT tried 3 of the lowest paths, and a lower one may exist. Moves between sites and conformers are taken to be faster than the step. One calculator jumped between all these structures, which is the likely cause of any warning on its trajectory's energy.", "known_errors": ["Against 15 barriers of small molecules on Ru, Rh, Ir and NiAl, derived from measurements (three are those of functionals that match molecular beams, one of them RPBE), the mean absolute error was 0.41 eV (46% of the mean size) in rev-vdW-DF2, 0.50 (55%) in r²SCAN+rVV10, 0.35 (39%) in optB88-vdW and 0.16 (18%) in RPBE. On average rev-vdW-DF2 put the 7 from the gas 0.56 eV (77%) too low, the 5 splittings on the surface 0.29 eV (31%) too low and the 3 recombinations 0.28 eV (22%) too high. In rev-vdW-DF2, 29 differences between them of over 0.2 eV (0.87 on average) were 58% off, and 86% had the right sign. So rev-vdW-DF2 missed our pass mark (0.2 eV and 25%, with differences under 50% off and 85% right in sign). RPBE met it. Trends between faces are barely tested. No measured case had a halogen, a precursor or a large ligand, or was on Mo or a silicide.", "A random 162 steps were searched again on PET-MAD alone, about three times as hard and from another seed. In rev-vdW-DF2 its top was over 0.1 eV lower (about 14% of a typical barrier) in 24, and that much higher in 11. Only 10 of the lower ones were converged saddles that lead to the products, and those were at most 0.5 eV lower.", "As a test of the program alone, VASP made r²SCAN+rVV10 single points on the same structures for 1099 steps of smaller fragments without spin. Its barriers differed from our DFT code's by a mean 0.004 eV (0.6% of their mean size), and by at most 0.03."], "outcome": "In DFT a rough band between a minimum of the reactants and one of the products showed no saddle above both, so the top is the highest minimum on it.", "top_above_the_reactants_eV": {"rev-vdW-DF2": 0.89, "r²SCAN+rVV10": 1.07, "optB88-vdW": 0.81, "RPBE": 0.86, "range": "0.26 eV, 29% of their mean size (0.26 eV without RPBE)"}, "reaction_energy_eV": {"rev-vdW-DF2": 0.89, "r²SCAN+rVV10": 1.06, "optB88-vdW": 0.8, "RPBE": 0.85, "range": "0.26 eV, 29% of their mean size (0.26 eV without RPBE)", "signs": "agree"}, "rates": {"about": "By transition-state theory, at kT/h over the highest in free energy of the top and the two sides, with no tunnelling, diffusion or count of equivalent paths. Where two fragments meet, a constant is per site, and is to be multiplied by both coverages. The adsorbate's atoms vibrate harmonically on a rigid slab, with imaginary modes and those under 50 cm⁻¹ raised to that, which understates the entropy of what is loosely bound.", "°C": [200, 300, 400], "forward": {"rev-vdW-DF2_zero_point_change_to_the_top_eV": -0.14, "rev-vdW-DF2_prefactor_over_the_top_at_300_°C_per_s": "1.5e+13", "log10_rate_constant_per_s": {"rev-vdW-DF2": [5.0, 6.5, 7.6], "r²SCAN+rVV10": [3.1, 5.0, 6.3], "optB88-vdW": [5.9, 7.3, 8.2], "RPBE": [5.4, 6.8, 7.9], "range": [2.8, 2.3, 1.9], "range_without_RPBE": [2.8, 2.3, 1.9]}}, "backward": {"rev-vdW-DF2_zero_point_change_to_the_top_eV": 0.0, "rev-vdW-DF2_prefactor_over_the_top_at_300_°C_per_s": "1.2e+13", "log10_rate_constant_per_s": {"rev-vdW-DF2": [12.9, 13.0, 13.1], "r²SCAN+rVV10": [12.9, 13.0, 13.1], "optB88-vdW": [12.9, 13.0, 13.1], "RPBE": [12.8, 12.9, 13.0], "range": [0.1, 0.1, 0.1], "range_without_RPBE": [0.0, 0.0, 0.0]}}}, "in_rev-vdW-DF2": {"apart": {"H2O*": "O to 1 Al", "I*": "I to 2 Al", "HI*": "no bond to the slab", "OH*": "O to 2 Al"}, "along_the_path": {"before": {"eV_against_the_top_on_the_structures_mesh": -1.04, "parting_O1–H3_Å": 1.01, "forming_H3–I4_Å": 2.34, "bonded": "O to 1 Al; I to 1 Al"}, "top": {"eV_against_the_top_on_the_structures_mesh": 0.0, "parting_O1–H3_Å": 5.57, "forming_H3–I4_Å": 1.67, "bonded": "O to 2 Al"}, "after": {"eV_against_the_top_on_the_structures_mesh": 0.0, "parting_O1–H3_Å": 5.57, "forming_H3–I4_Å": 1.67, "bonded": "O to 2 Al"}}, "at_the_top": {"bonds_to_the_slab_Å": {"O1–Al(s)": [1.93, 1.93]}, "own_bonds_Å": {"O1–H2": 0.98, "H3–I4": 1.67}, "bader_charge_e": -1.06, "bader_charges_e": {"O1": -1.5, "H2": 0.54, "H3": -0.09, "I4": -0.02}, "work_function_eV": {"clean": 4.22, "with_it": 3.84}, "largest_move_of_a_slab_atom_Å": 0.14, "wavenumbers_cm-1": "11 12 31 151 164 177 284 419 540 854 1915 3504", "structure_Å": "O1 0.00 0.00 1.42; H2 -0.68 0.45 1.96; H3 4.49 0.12 4.72; I4 4.83 0.09 3.08; Al(s) 0.75 1.12 0.04; Al(s) -0.74 -1.13 0.05"}}, "notes_on_the_results": {"doubts": ["The minimum just before the top, with the reactants side by side, lies 0.17 eV below them apart, so the barrier from there is that much higher."]}, "run_times": ["a search for a fragment's poses with the learned potential PET-MAD (87 atoms): 198 s on 16 vCPUs (Intel Xeon).", "a search for a step's saddles with the learned potential PET-MAD (88 atoms): 1,809 s on 16 vCPUs (AMD EPYC).", "rev-vdW-DF2 search for a saddle and its ends in our DFT code, with the learned potential PET-MAD choosing the steps, 2 runs (88 atoms): 429 to 3,444 s each on 16 vCPUs (AMD EPYC, Intel Xeon).", "rev-vdW-DF2 relaxation of a slab in our DFT code (84 atoms): 53 s on 16 vCPUs (Intel Xeon).", "rev-vdW-DF2 single point on a slab in our DFT code, with a search for lower electronic states, 3 runs (84 to 88 atoms): 37 to 804 s each on 16 vCPUs (AMD EPYC, Intel Xeon).", "r²SCAN+rVV10 single point on a slab in our DFT code, with a search for lower electronic states, 2 runs (84 to 88 atoms): 99 to 130 s each on 16 vCPUs (AMD EPYC).", "optB88-vdW single point on a slab in our DFT code, with a search for lower electronic states, 2 runs (84 to 88 atoms): 53 to 73 s each on 16 vCPUs (Intel Xeon).", "RPBE single point on a slab in our DFT code, with a search for lower electronic states, 2 runs (84 to 88 atoms): 44 to 49 s each on 16 vCPUs (Intel Xeon).", "searches for saddles and their ends with a learned potential, and not DFT (88 atoms): 35 s on one shared H100.", "rev-vdW-DF2 force constants of an adsorbate by finite differences in our DFT code (88 atoms): 654 s on 16 vCPUs (Intel Xeon)."]}